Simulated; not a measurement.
{"formula": "SrMoO4", "space_group": "I4_1/a", "property": "an error bar on a formation energy", "method": {"name": "BEEF-vdW's ensemble, starting from the crystal as relaxed in r²SCAN", "program": "VASP 6.6.1", "settings": {"compare": "elements"}, "run_in": "BEEF-vdW", "as_run": ["Energies in BEEF-vdW, by VASP. Each spread is one standard deviation over its ensemble of functionals, with the structures and densities held.", "The crystal was relaxed again in BEEF-vdW, without spin, as its ground state had no moments, and its volume grew by 5.8%."], "by_quantity": ["formation energy: BEEF-vdW, with its ensemble's spread"], "in_general": "The crystal, its elements and competing phases are relaxed in BEEF-vdW, a trained functional with an ensemble of variants (Wellendorff et al., 2012). Of our 124 nonmagnetic compounds, 65% had a measured enthalpy within one spread. BEEF-vdW's formation enthalpies were 0.18 eV per atom too shallow for insulators, 0.12 for carbides, nitrides and borides, and about right for intermetallics. The spread misses errors that all variants share, as in NiO. VASP gives the energies, their parts, forces and stresses, and ASE makes the ensemble's members from the parts. Our own scripts step the structures to their minima, take differences between phases, and work out the members' spread and shares."}, "notes": ["Energies in BEEF-vdW, by VASP. Each spread is one standard deviation over its ensemble of functionals, with the structures and densities held.", "It wasn't set against any competing phase."], "structure": {"origin_choice": 2, "cell": {"a": 5.411, "c": 11.987}, "sites": [["Sr", "4a", 0, 0.25, 0.125], ["Mo", "4b", 0, 0.25, 0.625], ["O", "16f", 0.138, 0.0137, 0.7065]], "relaxed_in": "r²SCAN", "starting_structure": "a measured one from the Crystallography Open Database"}, "values": {"formation_energy_in_BEEF-vdW_in_eV_per_atom": -2.633, "spread_of_the_formation_energy_over_BEEF-vdW's_ensemble_in_eV_per_atom": 0.243}, "notes_on_the_results": {"notes": ["The crystal was relaxed again in BEEF-vdW, without spin, as its ground state had no moments, and its volume grew by 5.8%.", "Formation energy: −2.633 eV per atom, with a spread of 0.243, from fcc Sr (space group Fm-3m), bcc Mo (space group Im-3m) and O₂ molecules."], "on_the_method": {"uncertainty_of_the_calculation": {"formation energy": "0.24 eV per atom"}}}, "run_times": {"this_calculation": ["VASP, BEEF-vdW single point, 2 runs (12 atoms): 20 s (32 k-points, light settings) and 1.8 min (128 k-points) on 16 vCPUs.", "The learned potential PET-OMat, finite-difference Hessian to precondition DFT's relaxation (12 atoms): 10 s on 4 vCPUs (AMD EPYC).", "VASP, BEEF-vdW relaxation (12 atoms, 32 k-points, 4 steps): 2.3 min on 16 vCPUs (AMD EPYC).", "VASP, BEEF-vdW single point with its error ensemble, 4 runs: from 14 s (1 atom, 19×19×19 k-mesh) to 4.4 min (2 atoms, 1 k-point, spin-polarised) on 16 vCPUs (AMD EPYC), summing to 7.4 min.", "Together these used 3.1 vCPU-hours."]}}